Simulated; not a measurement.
{"material": "amorphous SiO₂/largely crystalline HfO₂ with an oxide layer of 50% Sc and 50% Ta, at 10.9×10¹⁴ cations/cm²", "family": "thinner and thicker dipole layers between amorphous silica and largely crystalline hafnia", "design": {"dopant": "Ta", "codopant": "Sc", "share": 50, "cations": 12}, "added_cations_1e14_per_cm2": {"Sc": 5.44, "Ta": 5.44}, "method": "Learned potentials made this structure. NEP89 quenched the two films, and PET-MAD relaxed them, and then, with every mass set to 25 u, melted the middle of the stack at 5000 K, held it at 3200 K for 4.5 ps, cooled it to 1400 K in 9 ps and then to 100 K, and relaxed it. r²SCAN at 500 eV (PAW, Γ point, dipole correction) then relaxed it for up to 12 steps, towards 0.12 eV/Å. Atoms tagged 0 stayed where the potentials put them, and those tagged 2 moved as one body. The undoped stacks' and crystalline oxides' values were calculated beforehand in the DFT code, with the same PAW files. A threshold shift is the vacuum step of a blank, which is the same stack with a layer of HfO₂, less this stack's. The blank's layer has as many cations as this one. What HSE06 adds to the blank is taken from a blank with eight. No cell was tested for whether bonds still join the silica to the hafnia.", "check_against_measurements": "At this dose the method failed its check. With La, Al and Y, mean shifts from the blank were 0.37 V off, where predicting no shift gives 0.29, though the three came out in the measured order. From the stack with no layer, which wasn't the check's zero, they were 0.20 V off. The measured values were interpolated or scaled from other doses, and the other elements and quantities are unchecked at this one. Measured with Sc alone, in other stacks: −0.05 V for a whole film of its oxide, with fixed charge taken out (Adachi et al., ECS Transactions 11(4), 157, 2007). Measured with Ta alone, in other stacks: about +0.1 V from a cap of unknown dose (Sato et al., VLSI Symposium 2008).", "limits": "There is no silicon channel, gate metal or fixed charge, and the layer was put at the interface by hand. The potentials have no explicit long-range electrostatics. PET-MAD's energies favour large dipoles more than r²SCAN's do, so it probably exaggerates differences between layers. The slab's free faces can set its gap. The melt's height is fixed by an assumed volume for each oxide, which the added thickness mostly repeats.", "note": "This is one small glass. Its step scatters from glass to glass by 0.6 to 1.2 V, depending on the layer, so only the mean of many is a prediction. A state's shares are as the DFT code divides it among the atoms, and another division would give other shares.", "zero_of_the_shifts": "The blank only adds HfO₂ to HfO₂, which should shift nothing, yet its vacuum step lies 0.41 ± 0.05 V from that of the stack with no layer, for an unknown cause. So the zero of these shifts is unsure by about that much, and those from the blank were mostly more negative than the measured ones. This layer's mean shift is negative from the blank and positive from the stack with no layer, so the calculation doesn't show which way it moves a threshold.", "threshold_shift_of_all_cells_V": {"mean": -0.111, "standard_error": 0.075, "cells": 128, "mean_from_the_stack_with_no_layer": 0.299}, "r2SCAN": {"vacuum_step_hafnia_less_silica_eV": -1.264, "slab_gap_eV": 3.926, "highest_filled_state_shares": {"Si": 0.0, "O": 0.95, "Hf": 0.04, "Ta": 0.0, "Sc": 0.0}, "lowest_empty_state_shares": {"Si": 0.01, "O": 0.32, "Hf": 0.04, "Ta": 0.47, "Sc": 0.16}, "threshold_shift_V": -0.394, "largest_force_left_eV_per_angstrom": 0.096, "dopants": {"Sc": {"effective_coordination_number": 5.02, "oxygen_bond_angstrom": 2.093, "share_of_its_oxygens_on_Si": 0.29, "share_of_its_oxygens_on_Hf": 0.57}, "Ta": {"effective_coordination_number": 5.11, "oxygen_bond_angstrom": 1.936, "share_of_its_oxygens_on_Si": 0.15, "share_of_its_oxygens_on_Hf": 0.52}}, "Si_O_Si_bridges": 43, "oxygens_on_one_Si": 10, "O_O_bonds": 0}, "structure_from_the_learned_potentials": {"cell_angstrom": [10.5, 10.5, 30.0], "elements": "Si O Si Si Si O O O O Si O O Si O O O O O Si O O Si O O Si Si O Si O Si O O O O Si O O Si O Si O O O Si Si O Si Si Si O Si O O O Si O O O O O O O O Si O O O O O Si O O Hf O Hf O O O O O O Hf O O O Hf Hf O Hf O O Hf Hf Hf O O Hf O Hf O O Hf Hf Hf O Hf O O O Hf O O Hf Hf Hf O O O O O O Hf O O Hf O O O O O O O O O O Hf O O Hf Hf O O O O Ta O O O O O O O Sc O Sc Ta O Sc Sc Ta O O O O O O O Ta Ta O O O O O Ta Sc O O Sc O", "tags": "000010011100010000011100110110011101101110000110110000111001101111001000221212122212212122222111211121122122221122122121122111222221111112111111111111111111111111111111111111111111", "positions_angstrom": [[8.664, 9.329, 6.027], [10.185, 8.838, 5.966], [7.684, 6.596, 5.88], [7.259, 2.282, 8.306], [7.27, 7.811, 15.759], [2.057, 10.131, 5.948], [5.978, 1.662, 7.512], [2.494, 5.867, 10.953], [4.475, 7.378, 11.804], [2.675, 2.325, 8.952], [9.453, 3.037, 5.033], [3.985, 9.291, 7.423], [4.941, 5.082, 6.053], [10.032, 9.984, 9.444], [10.035, 4.465, 7.282], [1.264, 8.725, 8.012], [8.048, 9.364, 7.547], [1.68, 3.224, 8.079], [7.469, 8.053, 8.346], [3.794, 9.924, 12.336], [3.56, 7.344, 9.247], [2.186, 9.869, 12.208], [6.226, 5.941, 5.537], [8.746, 0.332, 5.416], [5.176, 4.306, 8.983], [3.916, 6.453, 10.551], [8.416, 2.32, 7.19], [8.506, 10.223, 10.019], [4.056, 3.15, 9.218], [5.539, 1.998, 5.966], [4.389, 0.881, 5.696], [0.423, 5.639, 12.287], [0.355, 7.45, 10.193], [7.78, 1.09, 9.369], [3.386, 0.126, 6.737], [1.854, 2.018, 10.339], [0.427, 4.915, 9.713], [2.026, 5.938, 5.9], [6.182, 3.232, 15.735], [4.941, 9.01, 11.651], [6.688, 3.65, 8.975], [6.88, 1.986, 5.043], [7.811, 8.13, 5.279], [4.512, 8.522, 8.724], [0.859, 4.606, 8.196], [8.647, 10.417, 11.6], [1.305, 2.236, 11.876], [1.22, 8.806, 6.39], [0.883, 6.041, 10.784], [5.035, 5.343, 10.222], [9.922, 4.499, 5.653], [8.8, 5.603, 5.258], [1.813, 5.718, 7.501], [5.887, 7.891, 8.206], [1.438, 4.782, 13.278], [10.251, 2.544, 12.381], [5.804, 9.89, 19.054], [4.932, 5.23, 7.657], [3.539, 5.602, 5.435], [1.809, 9.456, 10.675], [1.619, 0.824, 12.607], [0.9, 5.006, 5.137], [4.885, 9.386, 10.06], [0.736, 8.914, 9.552], [7.82, 8.674, 9.816], [6.478, 6.756, 14.798], [4.967, 3.49, 5.742], [1.839, 7.519, 5.647], [6.62, 1.619, 12.975], [8.409, 1.913, 5.619], [7.998, 6.759, 7.494], [3.024, 1.074, 7.981], [6.166, 5.263, 23.441], [7.278, 3.514, 23.151], [4.772, 10.479, 20.715], [9.999, 0.011, 22.953], [3.482, 1.827, 20.351], [7.608, 1.764, 24.965], [5.73, 3.693, 19.218], [4.8, 1.761, 24.917], [9.998, 3.506, 22.949], [3.502, 0.011, 24.54], [3.257, 10.144, 18.685], [2.03, 0.01, 23.148], [7.279, 0.016, 23.151], [10.257, 7.229, 17.425], [0.914, 1.76, 23.43], [9.061, 1.593, 19.846], [0.916, 8.761, 23.433], [2.358, 8.762, 24.962], [2.357, 1.763, 24.956], [8.754, 3.511, 24.538], [0.916, 5.26, 23.431], [9.991, 3.51, 20.77], [3.335, 8.91, 20.987], [5.878, 8.76, 21.342], [6.167, 8.765, 23.439], [6.422, 8.131, 17.124], [9.744, 7.011, 20.86], [6.106, 6.981, 19.476], [4.75, 0.014, 22.957], [4.586, 7.062, 20.803], [1.859, 5.24, 19.326], [8.753, 0.013, 24.54], [7.61, 5.262, 24.967], [5.005, 4.062, 17.284], [10.052, 1.762, 24.909], [4.8, 5.262, 24.915], [2.028, 7.011, 23.149], [6.164, 1.764, 23.44], [3.403, 7.469, 19.004], [8.817, 3.99, 19.091], [3.502, 7.01, 24.541], [3.5, 3.511, 24.54], [9.973, 0.1, 20.845], [9.997, 7.01, 22.949], [4.8, 8.76, 24.912], [0.761, 7.119, 19.462], [2.357, 5.261, 24.961], [10.39, 9.447, 15.419], [8.63, 5.316, 21.147], [8.756, 7.011, 24.541], [7.61, 8.767, 24.966], [3.282, 4.864, 17.943], [4.672, 3.432, 20.886], [5.832, 1.705, 21.33], [4.749, 7.011, 22.956], [10.052, 5.259, 24.906], [4.749, 3.511, 22.957], [2.029, 3.513, 23.144], [10.052, 8.756, 24.909], [4.986, 10.308, 16.193], [8.685, 6.806, 19.007], [3.458, 5.2, 20.662], [0.954, 0.025, 19.488], [7.331, 8.586, 19.084], [8.887, 9.116, 17.739], [7.278, 7.014, 23.156], [8.987, 2.399, 17.862], [7.241, 5.227, 19.594], [7.728, 1.105, 17.145], [8.693, 8.912, 20.599], [5.927, 5.22, 21.312], [3.326, 7.846, 15.933], [1.967, 8.814, 19.539], [8.59, 6.86, 16.143], [1.061, 3.354, 19.328], [0.804, 7.034, 15.551], [0.528, 1.803, 21.421], [2.264, 0.104, 15.644], [0.845, 5.545, 17.531], [1.275, 8.607, 17.565], [4.658, 6.15, 13.999], [1.756, 8.818, 13.39], [2.195, 1.552, 18.916], [1.632, 8.713, 15.299], [7.728, 9.256, 15.111], [7.604, 10.387, 13.194], [4.506, 8.826, 17.537], [9.444, 2.94, 14.126], [2.105, 3.527, 12.454], [0.668, 5.229, 21.183], [10.327, 1.131, 17.136], [9.075, 3.525, 16.095], [0.491, 4.093, 14.43], [4.199, 2.094, 14.286], [4.384, 5.204, 15.722], [9.031, 10.426, 16.321], [5.855, 3.011, 13.87], [7.884, 3.922, 13.822], [2.577, 5.67, 13.999], [6.261, 9.159, 12.486], [0.692, 8.764, 21.271], [5.276, 4.555, 13.038], [3.787, 1.092, 15.821], [7.689, 4.981, 15.759], [8.97, 1.164, 14.578], [3.644, 2.256, 17.305], [2.465, 5.859, 16.185], [6.764, 5.108, 17.483]]}, "structure_after_r2SCAN": {"cell_angstrom": [10.5, 10.5, 30.0], "elements": "Si O Si Si Si O O O O Si O O Si O O O O O Si O O Si O O Si Si O Si O Si O O O O Si O O Si O Si O O O Si Si O Si Si Si O Si O O O Si O O O O O O O O Si O O O O O Si O O Hf O Hf O O O O O O Hf O O O Hf Hf O Hf O O Hf Hf Hf O O Hf O Hf O O Hf Hf Hf O Hf O O O Hf O O Hf Hf Hf O O O O O O Hf O O Hf O O O O O O O O O O Hf O O Hf Hf O O O O Ta O O O O O O O Sc O Sc Ta O Sc Sc Ta O O O O O O O Ta Ta O O O O O Ta Sc O O Sc O", "tags": "000010011100010000011100110110011101101110000110110000111001101111001000221212122212212122222111211121122122221122122121122111222221111112111111111111111111111111111111111111111111", "positions_angstrom": [[8.664, 9.329, 6.027], [10.185, 8.838, 5.966], [7.684, 6.596, 5.88], [7.259, 2.282, 8.306], [7.153, 7.94, 15.519], [2.057, 10.131, 5.948], [5.978, 1.662, 7.512], [2.449, 5.925, 10.951], [4.423, 7.441, 11.765], [2.687, 2.328, 8.932], [9.453, 3.037, 5.033], [3.985, 9.291, 7.423], [4.941, 5.082, 6.053], [10.015, 10.017, 9.37], [10.035, 4.465, 7.282], [1.264, 8.725, 8.012], [8.048, 9.364, 7.547], [1.68, 3.224, 8.079], [7.469, 8.053, 8.346], [3.736, 9.987, 12.297], [3.542, 7.356, 9.224], [2.133, 9.929, 12.091], [6.226, 5.941, 5.537], [8.746, 0.332, 5.416], [5.173, 4.314, 8.982], [3.882, 6.474, 10.532], [8.416, 2.32, 7.19], [8.506, 10.226, 9.98], [4.059, 3.155, 9.216], [5.539, 1.998, 5.966], [4.389, 0.881, 5.696], [0.334, 5.66, 12.232], [0.321, 7.512, 10.194], [7.763, 1.09, 9.359], [3.386, 0.126, 6.737], [1.849, 1.996, 10.285], [0.412, 4.955, 9.692], [2.026, 5.938, 5.9], [6.012, 3.28, 15.426], [4.893, 9.077, 11.619], [6.683, 3.652, 8.975], [6.88, 1.986, 5.043], [7.811, 8.13, 5.279], [4.512, 8.522, 8.724], [0.859, 4.606, 8.196], [8.704, 10.421, 11.551], [1.248, 2.266, 11.779], [1.22, 8.806, 6.39], [0.838, 6.094, 10.757], [5.004, 5.37, 10.203], [9.922, 4.499, 5.653], [8.8, 5.603, 5.258], [1.813, 5.718, 7.501], [5.887, 7.891, 8.206], [1.368, 4.783, 13.174], [10.186, 2.615, 12.193], [5.63, 9.996, 18.733], [4.932, 5.23, 7.657], [3.539, 5.602, 5.435], [1.827, 9.542, 10.549], [1.532, 0.858, 12.534], [0.9, 5.006, 5.137], [4.861, 9.426, 10.03], [0.713, 8.953, 9.515], [7.827, 8.672, 9.81], [6.361, 6.904, 14.547], [4.967, 3.49, 5.742], [1.839, 7.519, 5.647], [6.624, 1.739, 12.66], [8.409, 1.913, 5.619], [7.998, 6.759, 7.494], [3.024, 1.074, 7.981], [5.876, 5.31, 23.115], [6.988, 3.56, 22.825], [4.501, 10.54, 20.336], [9.709, 0.057, 22.627], [3.185, 1.966, 19.891], [7.318, 1.81, 24.639], [5.5, 3.76, 18.93], [4.509, 1.807, 24.591], [9.708, 3.552, 22.623], [3.212, 0.057, 24.214], [3.102, 10.201, 18.437], [1.74, 0.056, 22.822], [6.989, 0.062, 22.825], [10.084, 7.295, 17.158], [0.624, 1.807, 23.104], [8.852, 1.648, 19.555], [0.626, 8.807, 23.107], [2.067, 8.808, 24.636], [2.067, 1.81, 24.63], [8.464, 3.557, 24.212], [0.626, 5.306, 23.105], [9.672, 3.517, 20.502], [3.088, 8.928, 20.704], [5.627, 8.83, 20.986], [5.877, 8.811, 23.113], [6.293, 8.21, 16.88], [9.518, 7.05, 20.537], [5.913, 7.044, 19.184], [4.46, 0.06, 22.631], [4.355, 7.088, 20.469], [1.557, 5.143, 19.011], [8.463, 0.059, 24.214], [7.32, 5.308, 24.641], [4.828, 4.063, 17.0], [9.761, 1.808, 24.583], [4.51, 5.308, 24.59], [1.738, 7.057, 22.823], [5.873, 1.81, 23.114], [3.273, 7.557, 18.657], [8.564, 4.055, 18.827], [3.212, 7.056, 24.215], [3.21, 3.557, 24.214], [9.767, 0.153, 20.52], [9.707, 7.056, 22.623], [4.51, 8.807, 24.586], [0.605, 7.127, 19.186], [2.067, 5.307, 24.636], [10.285, 9.556, 15.131], [8.354, 5.392, 20.87], [8.466, 7.057, 24.215], [7.32, 8.813, 24.64], [3.02, 4.744, 17.67], [4.378, 3.481, 20.551], [5.511, 1.751, 20.997], [4.459, 7.057, 22.63], [9.762, 5.305, 24.58], [4.459, 3.557, 22.631], [1.739, 3.559, 22.818], [9.762, 8.802, 24.583], [4.912, 10.339, 15.842], [8.496, 6.867, 18.705], [3.168, 5.256, 20.32], [0.782, 0.051, 19.206], [7.116, 8.656, 18.841], [8.778, 9.219, 17.528], [6.988, 7.061, 22.83], [9.092, 2.586, 17.592], [6.996, 5.283, 19.293], [7.788, 1.305, 16.912], [8.483, 8.954, 20.331], [5.637, 5.284, 20.992], [3.207, 7.917, 15.662], [1.768, 8.834, 19.262], [8.452, 6.961, 15.88], [0.645, 3.293, 18.872], [0.659, 7.085, 15.307], [0.287, 1.858, 21.11], [2.192, 0.134, 15.357], [0.629, 5.587, 17.248], [1.121, 8.658, 17.286], [4.534, 6.294, 13.852], [1.646, 8.799, 13.154], [1.952, 1.532, 18.405], [1.491, 8.756, 15.057], [7.652, 9.396, 14.955], [7.566, 10.504, 13.068], [4.355, 8.906, 17.24], [9.334, 3.038, 13.915], [2.059, 3.557, 12.339], [0.399, 5.194, 20.839], [10.397, 1.198, 16.913], [8.949, 3.675, 15.846], [0.449, 4.058, 14.315], [4.145, 2.116, 13.859], [4.293, 5.385, 15.604], [8.997, 10.534, 16.15], [5.778, 3.103, 13.552], [7.788, 4.036, 13.571], [2.485, 5.691, 13.885], [6.218, 9.241, 12.429], [0.462, 8.795, 20.949], [5.151, 4.703, 12.868], [3.728, 1.116, 15.403], [7.511, 5.1, 15.487], [8.885, 1.277, 14.395], [3.538, 2.25, 16.891], [2.34, 5.932, 15.999], [6.582, 5.158, 17.194]]}, "run_times": ["melt and quench of 2 cells with the learned potential PET-MAD, 64 runs (180 atoms): 2,666 to 7,675 s each on 4 vCPUs (AMD EPYC, Intel Xeon).", "r²SCAN relaxation, 128 runs (180 atoms): 144 to 955 s each on 16 vCPUs (AMD EPYC, Intel Xeon).", "HSE06 single point, 4 runs (180 atoms): 532 to 933 s each on 16 vCPUs (AMD EPYC)."]}